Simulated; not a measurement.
{"formula": "CsPm3F10", "space_group": "Fm-3m", "property": "relaxed structure and formation energy", "method": {"name": "r²SCAN", "program": "our DFT code", "known_error": "On compounds of trivalent lanthanides with 4f in the core in our tests, it missed measured volumes by 1.5% and five formation enthalpies by 0.1 eV per atom on average. Its competing phases and elements may have used any of our builds. Put on one zero, their energies agreed within 0.13 meV per atom in nine of ten, but about one magnetic run in fifty ended in another state."}, "notes": ["A learned potential took the relaxation's first steps, and DFT finished it. No distortion of lower symmetry was looked for, except any that an order of spins or orbitals brings, so the crystal may be unstable against one.", "The hull is built from a list of measured and predicted phases of these elements, in the same method. Most of those were relaxed by a learned potential and then loosely by DFT, which in a few left the potential's cell as it was.", "The density takes Pm's mass number as 145.", "A label such as F1 counts that element's sites, in the structure's order.", "The formation energy is relative to bcc Cs, double hcp Pm and F₂ molecules.", "Our list of phases has no other structure of this formula, so none was compared.", "Pm is calculated as trivalent, with its 4f electrons held in the core, so their moment and levels are left out. Its PAW file is pslibrary's, regenerated with an added f projector that was set by agreement with VASP.", "Holding 4f in the core leaves false steps in formation energy from one lanthanide to the next. The energy above the hull mostly cancels these steps. A frozen 4f shell overstates the lanthanides' contraction. In our r²SCAN tests against measured cells, insulators' volumes were typically 2% too large with Pr or Nd and 1 to 2% too small with Dy to Tm, against 0.5% too large with Y, La or Lu.", "Promethium has no stable isotope, so this crystal is radioactive.", "The gap in r²SCAN is usually too narrow, but the 4f levels that are left out, above all Pr's and Tb's, can really lie inside a wide gap, and make the real one narrower still."], "structure": {"cell": {"a": 12.039}, "sites": [["Cs", "8c", 0.25, 0.25, 0.25], ["Pm", "24e", 0.2604, 0, 0], ["F", "32f", 0.391, 0.391, 0.391], ["F", "48h", 0, 0.1652, 0.1652]], "relaxed_in": "r²SCAN", "before_relaxation": {"source": "a calculated one from the Alexandria database", "space_group": "Fm-3m", "cell": {"a": 12.146}, "sites": [["Cs", "8c", 0.25, 0.25, 0.25], ["Pm", "24e", 0.2599, 0, 0], ["F", "32f", 0.3909, 0.3909, 0.3909], ["F", "48h", 0, 0.1638, 0.1638]]}}, "values": {"formation_energy_eV_per_atom": -4.261, "energy_above_hull_meV_per_atom": 0, "band_gap_eV": 7.63, "gap_is_direct": true, "least_direct_gap_eV": 7.63, "density_g_per_cm3": 5.77, "volume_Å3_per_atom": 15.58, "magnetic_order_without_4f_moments": "none", "dimensions_of_bonding": 3, "is_polar": false, "nearest_neighbours_Å": {"Pm–F": 2.3, "Cs–F": 2.94}, "neighbours": {"Cs": "16 F (4 at 2.94 and 12 at 3.34 Å)", "Pm": "8 F (4 at 2.30 and 4 at 2.43 Å) [PmF₈ square antiprism]", "F1": "3 Pm at 2.43 Å and 1 Cs at 2.94 Å", "F2": "2 Pm at 2.30 Å (150° apart) and 2 Cs at 3.34 Å"}, "lowest_mixture_of_other_formulas": [{"formula": "PmF3", "space_group": "Pnma", "share_of_atoms": 0.714, "formation_energy_eV_per_atom": -4.474, "structure_is_by_analogy": true}, {"formula": "Cs2PmF5", "space_group": "Pnma", "share_of_atoms": 0.286, "formation_energy_eV_per_atom": -3.699, "structure_is_from": "Alexandria"}], "energy_above_that_mixture_meV_per_atom": -9}, "notes_on_the_results": {"notes": ["Through its 8 F, Pm shares edges with 4 Pm, and corners with 4 Pm. That count leaves out Cs.", "The relaxed crystal is itself among the listed phases, one from Alexandria.", "No moments survive from a start with parallel spins.", "The band gap is direct, at Γ."]}, "run_times": {"relaxation_and_ground_state": ["The learned potential PET-OMat, first guess at the structure, which DFT may not use (28 atoms): 10 s on 4 vCPUs (AMD EPYC).", "Our DFT code, r²SCAN single point, 2 runs (28 atoms): 18 s (5×5×5 k-mesh) and 19 s (3×3×3 k-mesh, spin-polarised) on 4 vCPUs (Intel Xeon).", "Our DFT code, r²SCAN relaxation (28 atoms, 3×3×3 k-mesh, 5 steps): 14 s on 4 vCPUs (Intel Xeon).", "Our DFT code, r²SCAN single point with band energies (28 atoms, 3×3×3 k-mesh, bands at 22 k-points): 8 s on 16 vCPUs (Intel Xeon).", "Our DFT code, r²SCAN single point with band energies (28 atoms, 3×3×3 k-mesh, bands at 2 k-points): 13 s on 4 vCPUs (Intel Xeon).", "Together these used 7.1 vCPU-minutes."]}}